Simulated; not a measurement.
{"formula": "LuCo3", "space_group": "R-3m", "property": "relaxed structure and ground state", "method": {"name": "r²SCANh", "program": "dft", "in_general": "The crystal is relaxed with density functional theory in a plane-wave PAW code, using r²SCANh, a hybrid of r²SCAN with a tenth of exact exchange, with spin. DFT starts from a learned potential's guess (PET-MAD or PET-OMat) where that lies near the starting structure, and from the starting structure too where the guess goes far. A few collinear magnetic orders are tried wherever a moment survives, and the relaxation keeps the starting symmetry unless such an order lowers it. All this is at 0 K, for perfectly ordered crystals, without zero-point energy, spin–orbit coupling, a Hubbard U or long-range dispersion forces. Here r²SCAN relaxes each crystal first and searches its magnetic orders. r²SCANh then relaxes it again on a coarser k-mesh, and its energy is corrected to the usual mesh by the change that r²SCAN shows between the two. That leaves an error of about 2 meV per atom in an insulator, and up to 20 in a metal. Where both functionals give a crystal no moments and a gap of over 0.15 eV, and r²SCAN shows that the coarser mesh displaces its structure, that is corrected in the same way.", "caveats": ["In a magnetic alloy or element, r²SCANh has several states of the d orbitals, and one of lower symmetry may lie below this one. In our tests in HSE06 one did in four of eight such metals, by 0.04 to 0.21 eV per atom. Opposed spins can themselves lower the symmetry and reach such a state, so the difference between the two orders may be off by as much.", "The hcp Co that was compared keeps the crystal's symmetry. In our tests in HSE06, a state of its d orbitals with lower symmetry lay up to 0.11 eV per atom below that, though still above fcc Co."]}, "notes": ["In a magnetic alloy or element, r²SCANh has several states of the d orbitals, and one of lower symmetry may lie below this one. In our tests in HSE06 one did in four of eight such metals, by 0.04 to 0.21 eV per atom. Opposed spins can themselves lower the symmetry and reach such a state, so the difference between the two orders may be off by as much.", "r²SCANh began from r²SCAN's result, and ran on a coarser k-mesh. Its energy is corrected to the usual mesh by the change that r²SCAN shows between the two, which in a metal leaves it uncertain by 5 to 20 meV per atom.", "The hcp Co that was compared keeps the crystal's symmetry. In our tests in HSE06, a state of its d orbitals with lower symmetry lay up to 0.11 eV per atom below that, though still above fcc Co."], "values": {"volume_Å3_per_atom": 14.41, "density_g_per_cm3": 10.14, "formation_energy_eV_per_atom": -0.108, "band_gap_eV": 0.0, "magnetic_order": "ferromagnetic", "net_spin_moment_μB_per_formula_unit": 4.39, "largest_atomic_spin_moment_μB": 2.06}, "structure": {"cell": {"a": 5.049, "c": 23.491}, "sites": [["Lu", "3a", 0, 0, 0], ["Lu", "6c", 0, 0, 0.1423], ["Co", "3b", 0, 0, 0.5], ["Co", "6c", 0, 0, 0.3288], ["Co", "18h", 0.1711, 0.8289, 0.2512]], "relaxed_in": "r²SCANh", "starting_structure": "a calculated one from the Materials Project", "before_relaxation": {"space_group": "R-3m", "cell": {"a": 4.92, "c": 24.166}, "sites": [["Lu", "3a", 0, 0, 0], ["Lu", "6c", 0, 0, 0.1397], ["Co", "3b", 0, 0, 0.5], ["Co", "6c", 0, 0, 0.3346], ["Co", "18h", 0.1652, 0.8348, 0.2514]]}}, "notes_on_the_results": {"notes": ["Relaxed LuCo₃: space group R-3m, 12 atoms in the primitive cell, 14.41 Å³ per atom, 10.14 g/cm³", "Neighbours: Lu1 has 18 Co (6 at 2.92 and 12 at 3.18 Å) and 2 Lu at 3.34 Å. Lu2 has 12 Co (6 at 2.89, 3 at 2.96 and 3 at 2.97 Å) and 4 Lu (3 at 3.13 and 1 at 3.34 Å). Co1 has 6 Co at 2.44 Å and 6 Lu at 2.97 Å [icosahedron]. Co2 has 9 Co (3 at 2.36, 3 at 2.48 and 3 at 2.92 Å) and 3 Lu at 2.92 Å. Co3 has 7 Co at 2.36 to 2.59 Å and 5 Lu (2 at 2.89, 1 at 2.96 and 2 at 3.18 Å) [icosahedron].", "Formation energy: −0.108 eV per atom, from hcp Lu (space group P6_3/mmc, ferromagnetic in the lowest state that our search found in r²SCANh, unlike the real metal) and ferromagnetic fcc Co (space group Fm-3m; r²SCANh puts this form 136 meV per atom lower than hcp Co).", "Magnetism: ferromagnetic, with a net moment of 4.39 μB per formula unit (μ₀M = 0.887 T). The moments within atomic spheres, whose radii are about 0.4 of each atom's shortest bond and so grow with it, are Lu1 −0.29, Lu2 −0.32, Co1 1.98, Co2 2.06, Co3 1.82 μB. The opposed moments on Lu are too small to count in the order's name, and over 0.5 μB they would make it ferrimagnetic. r²SCAN searched the magnetic orders from 14 collinear starts, and its best with opposed spins was then relaxed in r²SCANh too. In r²SCANh that lies 67 meV per Co above parallel spins, give or take 27 on these k-meshes. In r²SCAN itself, the best order with opposed spins lies 68 meV per Co above parallel spins.", "r²SCAN had relaxed the crystal to 14.01 Å³ per atom.", "Band gap (r²SCANh): none, so it is a metal."]}, "run_times": {"this_calculation": ["r²SCAN single point, 6 runs: from 21 s (12 atoms, 64 k-points, spin-polarised) to 74 s (12 atoms, 196 k-points, spin-polarised, light settings) on 4 vCPUs (Intel Xeon), summing to 4.0 min.", "r²SCAN single point, 7 runs (spin-polarised): from 11 s (24 atoms, 98 k-points, light settings) to 66 s (24 atoms, 338 k-points) on 16 vCPUs, summing to 3.6 min.", "r²SCAN relaxation (12 atoms, 256 k-points, spin-polarised, 9 steps): 5.4 min on 16 vCPUs (Intel Xeon).", "r²SCAN single point, 4 runs (12 atoms, spin-polarised, light settings): from 1.7 min to 6.5 min (both of those: 196 k-points) on 4 vCPUs (Intel Xeon), summing to 12 min.", "r²SCAN single point, 6 runs (spin-polarised): from 28 s (24 atoms, 98 k-points, light settings) to 7.9 min (12 atoms, 196 k-points, light settings) on 16 vCPUs, summing to 13 min.", "r²SCAN relaxation, 4 runs (spin-polarised): from 22 s (12 atoms, 256 k-points, 2 steps) to 92 s (24 atoms, 128 k-points, 6 steps) on 16 vCPUs (Intel Xeon), summing to 3.6 min.", "r²SCANh single point, 4 runs (spin-polarised): from 3.1 min (12 atoms, 98 k-points) to 24 min (24 atoms, 49 k-points) on 32 vCPUs (Intel Xeon), summing to 54 min.", "r²SCANh relaxation, 2 runs (spin-polarised): 22 min (12 atoms, 98 k-points, 10 steps) and 62 min (24 atoms, 49 k-points, 6 steps) on 32 vCPUs.", "Together these used 82 vCPU-hours."]}}